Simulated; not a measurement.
{"formula": "HgPdF5", "space_group": "C2/c", "property": "band gap", "method": {"name": "HSE06, without phonons or spin–orbit coupling", "program": "dft", "known_error": "In our one test on a magnet of a 4d or 5d metal HSE06's gap was about 2 eV wider than the measured one, and in 44 magnetic insulators of 3d metals it missed by 0.7 eV on average."}, "notes": ["Whether the gap is direct is judged in the zone of the magnetic cell, which is twice as large as the crystal's primitive cell and folds its bands.", "Spin–orbit coupling, which is left out, may change this gap.", "The remaining notes are on the crystal's structure and ground state.", "r²SCAN can choose the wrong magnetic order, or give one to a crystal that really has none."], "structure": {"cell": {"a": 8.727, "b": 6.187, "c": 8.27, "beta": 113.98}, "sites": [["Hg", "4e", 0, 0.4698, 0.25], ["Pd", "4a", 0, 0, 0], ["F", "4e", 0, 0.0852, 0.25], ["F", "8f", 0.0705, 0.2999, 0.993], ["F", "8f", 0.2286, 0.1036, 0.6313]], "relaxed_in": "r²SCAN", "starting_structure": "a calculated one from the Alexandria database"}, "values": {"band_gap_eV": 2.15, "gap_type": "indirect", "least_direct_gap_eV": 2.39, "band_gap_with_spin_orbit_eV": null, "sizes_of_the_largest_moments_within_atomic_spheres_μB": {"Pd": 0.59}}, "ground_state": {"method": "r²SCAN", "program": "dft", "energy_above_hull_meV_per_atom": 32, "band_gap_eV": 0.65, "band_gap_with_spin_orbit_eV": 0.63, "magnetic_order": "antiferromagnetic"}, "notes_on_the_results": {"notes": ["HSE06 with spin–orbit coupling isn't set up here for magnets. The change that the coupling makes in r²SCAN would leave a gap of 2.13 eV, but what it does to this partly filled shell there needn't hold in HSE06."]}, "run_times": {"this_property": ["HSE06 single point with band energies (28 atoms, 24 k-points, bands at 5 k-points, spin-polarised): 52 s on 16 vCPUs (AMD EPYC)."]}}